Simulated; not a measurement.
{"formula": "Zn", "space_group": "P6_3/mmc", "property": "Seebeck coefficient against doping and temperature", "of": {"carriers": "holes"}, "method": {"name": "Boltzmann equation at a constant relaxation time, on HSE06's bands with spin–orbit coupling, as our own script fitted them to its levels and r²SCAN's", "program": "The DFT code and BoltzTraP2 26.3.1", "known_error": "In our tests on five undoped semimetals at 300 K, it had the wrong sign in two, and missed the measured coefficients by 8 to 79 μV/K, while it gave another, Fe₂VAl, a false gap of about 1 eV. In later tests with the DFT code on ScAs and WSi₂, whose bands overlap by over 1 eV, it had the right signs, and missed their small coefficients by up to 7 μV/K. Our only test on a doped crystal whose bands overlap by over 0.1 eV in r²SCAN was Cu₃SbSe₄, which is really a semiconductor, and there it missed measured coefficients by up to 370 μV/K."}, "notes": ["Each mass is that of one parabolic band with as many holes and the same conductivity or Seebeck coefficient. Those are of the holes alone, and count the undoped crystal's own among them. The Seebeck mass is null where no such band was found.", "The values without an axis are for grains of all orientations side by side.", "While one sign of carrier conducts, the coefficient depends on how the relaxation time changes with energy, and not on its length. The second set of values has scattering in proportion to the density of states, which in doped crystals missed measurements by more, nearly always falling short, and sometimes had the wrong sign. Among undoped semimetals it had the measured sign in CoSi, NbP, NbAs, TaAs and ScAs, but on r²SCAN's bands not in Fe₂VAl.", "Doping only moves the Fermi level in the static crystal's bands, which is crude at 10²¹ per cm³. Phonon drag and polarons are left out, and whether the crystal can be so doped or so heated isn't calculated."], "caution": "Some of these results are doubtful; see the notes after them.", "values": {"seebeck_coefficient_microvolt_per_K": null}, "structure": {"cell": {"a": 2.623, "c": 4.813}, "sites": [["Zn", "2c", "1/3", "2/3", 0.25]], "relaxed_in": "r²SCAN", "starting_structure": "a measured one from the Crystallography Open Database"}, "ground_state": {"method": "r²SCAN", "program": "dft", "energy_above_hull_meV_per_atom": 0, "magnetic_order": "none"}, "notes_on_the_results": {"notes": ["The interpolation misses further points by about 26 meV and puts a band edge 193 meV beyond every calculated level, which is more than our check allows. So the figures are only a guide, and aren't counted as this crystal's values.", "The bands are r²SCAN's, corrected by a fit to HSE06's own levels at 98 k-points. Near the edges the fit misses a point that is left out of it by about 16 meV, on average.", "The bands have an overlap of 5.07 eV, against an overlap of 4.48 eV in r²SCAN with spin–orbit coupling. A narrow gap or an overlap can change much with the method, and these results with it.", "Within 0.3 eV of their top, the valence bands have maxima at a point near k = (0.27, 0.26, 0) (6 valleys). Here k is in the reciprocal axes of the conventional cell. Valleys with a barrier of under 15 meV between them count as one.", "BoltzTraP2 interpolated the bands from 611 k-points that symmetry leaves distinct, and misses further points in and around the overlap by about 26 meV.", "If the real crystal has a gap, even HSE06 may leave it too narrow or closed, since the structure was relaxed without one, which can move the bonds that set it.", "The undoped crystal's own electrons and holes change the coefficient by 10 μV/K or more up to 10²¹ per cm³ at 300 K, up to 10²¹ at 600 K and up to 10²¹ at 900 K, and the second set's often at heavier doping and lower temperature too. Those values hang on the overlap, and on giving electrons and holes the same relaxation time.", "The undoped values hang on the overlap, and the coefficient above all on the assumption that electrons and holes have the same relaxation time. At 300, 600 and 900 K the two sets disagree even in its sign, so the bands alone don't settle it.", "The highest power factor is sought among the dopings of 10¹⁷ to 10²¹ per cm³ that give the coefficient the carriers' own sign, and leave the Fermi level within 0.5 eV of the overlap. At 600 and 900 K it is still rising at one of those limits. At 300, 600 and 900 K its coefficient is under 100 μV/K in size, so the carriers' own conduction of heat would leave a poor thermoelectric.", "The remaining notes are on the crystal's structure and ground state.", "Its volume ends 6% smaller than in the measured structure from which it began, which is beyond the usual error."]}, "run_times": {"this_property": ["r²SCAN+SOC single point with band energies, 5 runs (2 atoms, 2,304 k-points): from 9 s (bands at 30 k-points) to 15 s (bands at 285 k-points) on 4 vCPUs (AMD EPYC), summing to 59 s.", "Gaussian-process model of a hybrid's correction to the bands, 4 runs: 1 to 2 s each on 4 vCPUs (AMD EPYC), summing to 6 s.", "HSE06+SOC single point with band energies, 3 runs (2 atoms, 320 k-points, light settings): from 2.7 min (bands at 20 k-points) to 3.6 min (bands at 28 k-points) on 16 vCPUs (AMD EPYC), summing to 9.8 min.", "BoltzTraP2, band interpolation and Boltzmann transport (2 atoms, 4 bands, 611 irreducible k-points): 24 s on 4 vCPUs (AMD EPYC).", "BoltzTraP2, band interpolation and search for valleys (2 atoms, 4 bands, 611 irreducible k-points): 17 s on 4 vCPUs (AMD EPYC).", "Together these used 2.7 vCPU-hours."]}}